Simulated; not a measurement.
{"series": "Ions by the loss of Br from SiBr2IX, in the gas", "what_changes": "the ligand X", "about": "These values are gathered from the members' own records, and the series may have further members that aren't given here. A pair of members is compared in the methods that have both. The methods disagree on it if two put it in opposite orders, each by more than any stated margin, and it's otherwise too close to tell if one is within that margin. Signs are counted likewise. A percentage is null where the mean size is within the margin. Agreement between methods doesn't show that they're right.", "quantities": [{"quantity": "the threshold at 0 K of dissociative attachment, with the electron on what is lost, in eV", "methods_and_checks": ["A threshold is the least energy that an electron has to bring for the parts at rest, with no barrier or resonance calculated, and a negative one means that the step gives out energy. Single points in PySCF, in a triple-zeta basis with diffuse functions (quadruple zeta for CCSD(T)), on ωB97X-D3(BJ) structures, with a shared spin–orbit shift and, unless the value is vertical, zero-point energy. A member may never have been made. Each ion has the lowest form that any start reached. Other isomers weren't searched for, and may lie lower. Thresholds of attachment aren't checked against measurements."], "members": [{"member": "e⁻ + SiHBr2I → SiHBrI + Br⁻ (X = H)", "ωB97M-V": 0.57, "PBE0-D3(BJ)": 0.48, "r²SCAN-D4": 0.39, "B2GP-PLYP-D3(BJ)": 0.53, "CCSD(T)": 0.52}, {"member": "e⁻ + SiFBr2I → SiFBrI + Br⁻ (X = F)", "ωB97M-V": 0.62, "PBE0-D3(BJ)": 0.52, "r²SCAN-D4": 0.44, "B2GP-PLYP-D3(BJ)": 0.57, "CCSD(T)": 0.59}, {"member": "e⁻ + SiClBr2I → SiClBrI + Br⁻ (X = Cl)", "ωB97M-V": 0.51, "PBE0-D3(BJ)": 0.41, "r²SCAN-D4": 0.31, "B2GP-PLYP-D3(BJ)": 0.46, "CCSD(T)": 0.47}], "agreement": {"margin": 0.05, "all methods": {"on_each_member's_sign": {"agree": 3, "disagree": 0}, "on_each_pair's_order": {"agree": 1, "disagree": 0, "too_close_to_tell": 2}}, "PBE0-D3(BJ) against ωB97M-V": {"on_each_member's_sign": {"agree": 3, "disagree": 0}, "on_each_pair's_order": {"agree": 2, "disagree": 0, "too_close_to_tell": 1}, "mean_difference": -0.0967, "mean_absolute_difference_as_percent_of_the_mean_size": 17.1, "mean_absolute_difference_in_changes_between_members_as_percent_of_their_mean_size": 9.1}, "r²SCAN-D4 against ωB97M-V": {"on_each_member's_sign": {"agree": 3, "disagree": 0}, "on_each_pair's_order": {"agree": 2, "disagree": 0, "too_close_to_tell": 1}, "mean_difference": -0.187, "mean_absolute_difference_as_percent_of_the_mean_size": 32.9, "mean_absolute_difference_in_changes_between_members_as_percent_of_their_mean_size": 18.2}, "B2GP-PLYP-D3(BJ) against ωB97M-V": {"on_each_member's_sign": {"agree": 3, "disagree": 0}, "on_each_pair's_order": {"agree": 2, "disagree": 0, "too_close_to_tell": 1}, "mean_difference": -0.0467, "mean_absolute_difference_as_percent_of_the_mean_size": 8.2, "mean_absolute_difference_in_changes_between_members_as_percent_of_their_mean_size": 9.1}, "CCSD(T) against ωB97M-V": {"on_each_member's_sign": {"agree": 3, "disagree": 0}, "on_each_pair's_order": {"agree": 1, "disagree": 0, "too_close_to_tell": 2}, "mean_difference": -0.04, "mean_absolute_difference_as_percent_of_the_mean_size": 7.1, "mean_absolute_difference_in_changes_between_members_as_percent_of_their_mean_size": 18.2}}}, {"quantity": "the threshold at 0 K of dissociative ionisation, in eV", "methods_and_checks": ["A threshold is the least energy that an electron has to bring for the parts at rest, with no barrier or resonance calculated, and a negative one means that the step gives out energy. Single points in PySCF, in a triple-zeta basis with diffuse functions (quadruple zeta for CCSD(T)), on ωB97X-D3(BJ) structures, with a shared spin–orbit shift and, unless the value is vertical, zero-point energy. A member may never have been made. Each ion has the lowest form that any start reached. Other isomers weren't searched for, and may lie lower. The check that follows covers only the members that are marked as within it. On 16 measured thresholds of dissociative ionisation (of halomethanes, three hydrides and three carbonyls), ωB97M-V is off by a mean of 0.25 eV (2.1%), which passes the limit of 3% that was set beforehand, as do its trends."], "members": [{"member": "e⁻ + SiHBr2I → SiHBrI⁺ + Br + 2 e⁻ (X = H)", "ωB97M-V": 11.23, "PBE0-D3(BJ)": 11.32, "r²SCAN-D4": 11.32, "B2GP-PLYP-D3(BJ)": 11.21, "CCSD(T)": 11.25}, {"member": "e⁻ + SiFBr2I → SiFBrI⁺ + Br + 2 e⁻ (X = F)", "ωB97M-V": 11.51, "PBE0-D3(BJ)": 11.6, "r²SCAN-D4": 11.61, "B2GP-PLYP-D3(BJ)": 11.49, "CCSD(T)": 11.53}, {"member": "e⁻ + SiClBr2I → SiClBrI⁺ + Br + 2 e⁻ (X = Cl)", "ωB97M-V": 11.21, "PBE0-D3(BJ)": 11.28, "r²SCAN-D4": 11.27, "B2GP-PLYP-D3(BJ)": 11.18, "CCSD(T)": 11.22}], "agreement": {"margin": 0.05, "all methods": {"on_each_member's_sign": {"agree": 3, "disagree": 0}, "on_each_pair's_order": {"agree": 2, "disagree": 0, "too_close_to_tell": 1}}, "PBE0-D3(BJ) against ωB97M-V": {"on_each_member's_sign": {"agree": 3, "disagree": 0}, "on_each_pair's_order": {"agree": 2, "disagree": 0, "too_close_to_tell": 1}, "mean_difference": 0.0833, "mean_absolute_difference_as_percent_of_the_mean_size": 0.7, "mean_absolute_difference_in_changes_between_members_as_percent_of_their_mean_size": 6.7}, "r²SCAN-D4 against ωB97M-V": {"on_each_member's_sign": {"agree": 3, "disagree": 0}, "on_each_pair's_order": {"agree": 2, "disagree": 0, "too_close_to_tell": 1}, "mean_difference": 0.0833, "mean_absolute_difference_as_percent_of_the_mean_size": 0.7, "mean_absolute_difference_in_changes_between_members_as_percent_of_their_mean_size": 13.3}, "B2GP-PLYP-D3(BJ) against ωB97M-V": {"on_each_member's_sign": {"agree": 3, "disagree": 0}, "on_each_pair's_order": {"agree": 2, "disagree": 0, "too_close_to_tell": 1}, "mean_difference": -0.0233, "mean_absolute_difference_as_percent_of_the_mean_size": 0.2, "mean_absolute_difference_in_changes_between_members_as_percent_of_their_mean_size": 3.3}, "CCSD(T) against ωB97M-V": {"on_each_member's_sign": {"agree": 3, "disagree": 0}, "on_each_pair's_order": {"agree": 2, "disagree": 0, "too_close_to_tell": 1}, "mean_difference": 0.0167, "mean_absolute_difference_as_percent_of_the_mean_size": 0.1, "mean_absolute_difference_in_changes_between_members_as_percent_of_their_mean_size": 3.3}}}, {"quantity": "the threshold at 0 K of dissociative attachment, with the electron on what remains, in eV", "methods_and_checks": ["A threshold is the least energy that an electron has to bring for the parts at rest, with no barrier or resonance calculated, and a negative one means that the step gives out energy. Single points in PySCF, in a triple-zeta basis with diffuse functions (quadruple zeta for CCSD(T)), on ωB97X-D3(BJ) structures, with a shared spin–orbit shift and, unless the value is vertical, zero-point energy. A member may never have been made. Each ion has the lowest form that any start reached. Other isomers weren't searched for, and may lie lower. Thresholds of attachment aren't checked against measurements."], "members": [{"member": "e⁻ + SiHBr2I → SiHBrI⁻ + Br (X = H)", "ωB97M-V": 1.03, "PBE0-D3(BJ)": 1.18, "r²SCAN-D4": 1.24, "B2GP-PLYP-D3(BJ)": 1.17, "CCSD(T)": 1.09}, {"member": "e⁻ + SiFBr2I → SiFBrI⁻ + Br (X = F)", "ωB97M-V": 0.69, "PBE0-D3(BJ)": 0.85, "r²SCAN-D4": 0.93, "B2GP-PLYP-D3(BJ)": 0.84, "CCSD(T)": 0.8}, {"member": "e⁻ + SiClBr2I → SiClBrI⁻ + Br (X = Cl)", "ωB97M-V": 0.52, "PBE0-D3(BJ)": 0.67, "r²SCAN-D4": 0.73, "B2GP-PLYP-D3(BJ)": 0.66, "CCSD(T)": 0.6}], "agreement": {"margin": 0.05, "all methods": {"on_each_member's_sign": {"agree": 3, "disagree": 0}, "on_each_pair's_order": {"agree": 3, "disagree": 0}}, "PBE0-D3(BJ) against ωB97M-V": {"on_each_member's_sign": {"agree": 3, "disagree": 0}, "on_each_pair's_order": {"agree": 3, "disagree": 0}, "mean_difference": 0.153, "mean_absolute_difference_as_percent_of_the_mean_size": 20.5, "mean_absolute_difference_in_changes_between_members_as_percent_of_their_mean_size": 2.0}, "r²SCAN-D4 against ωB97M-V": {"on_each_member's_sign": {"agree": 3, "disagree": 0}, "on_each_pair's_order": {"agree": 3, "disagree": 0}, "mean_difference": 0.22, "mean_absolute_difference_as_percent_of_the_mean_size": 29.5, "mean_absolute_difference_in_changes_between_members_as_percent_of_their_mean_size": 5.9}, "B2GP-PLYP-D3(BJ) against ωB97M-V": {"on_each_member's_sign": {"agree": 3, "disagree": 0}, "on_each_pair's_order": {"agree": 3, "disagree": 0}, "mean_difference": 0.143, "mean_absolute_difference_as_percent_of_the_mean_size": 19.2, "mean_absolute_difference_in_changes_between_members_as_percent_of_their_mean_size": 2.0}, "CCSD(T) against ωB97M-V": {"on_each_member's_sign": {"agree": 3, "disagree": 0}, "on_each_pair's_order": {"agree": 3, "disagree": 0}, "mean_difference": 0.0833, "mean_absolute_difference_as_percent_of_the_mean_size": 11.2, "mean_absolute_difference_in_changes_between_members_as_percent_of_their_mean_size": 9.8}}}]}